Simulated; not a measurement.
{"formula": "ThIrSb", "space_group": "F-43m", "property": "band gap", "method": {"name": "HSE06, without phonons or spin–orbit coupling, but for the values that name the coupling", "program": "dft", "known_error": "In our tests on nine compounds of Pd, Pt or Ir without moments, none an oxide, fluoride or chloride, HSE06 missed the measured gap by 0.3 eV on average, either way."}, "notes": ["In our tests on eight semiconductors of Ru or Ir, HSE06's gaps were 0.3 eV wider than measured on average, and r²SCAN's were the nearer in six.", "The change that spin–orbit coupling makes to the gap is from HSE06 made self-consistent with it."], "structure": {"cell": {"a": 6.713}, "sites": [["Th", "4a", 0, 0, 0], ["Ir", "4c", 0.25, 0.25, 0.25], ["Sb", "4b", 0.5, 0.5, 0.5]], "relaxed_in": "r²SCAN+rVV10", "starting_structure": "a calculated one from the Alexandria database"}, "values": {"band_gap_eV": 1.14, "gap_type": "direct", "valence_top_at": "Γ", "conduction_bottom_at": "Γ", "least_direct_gap_eV": 1.14, "band_gap_with_spin_orbit_eV": 1.0, "least_direct_gap_with_spin_orbit_eV": 1.0}, "ground_state": {"method": "r²SCAN+rVV10", "program": "dft", "energy_above_hull_meV_per_atom": 0, "band_gap_eV": 0.55, "band_gap_with_spin_orbit_eV": 0.5, "magnetic_order": "none"}, "notes_on_the_results": {"notes": ["The valence bands are as high at L, to within 0.01 eV."]}, "run_times": {"this_property": ["HSE06 single point with band energies (3 atoms, 6×6×6 k-mesh, bands at 2 k-points): 8 s on 16 vCPUs (AMD EPYC).", "HSE06 single point (3 atoms, 4×4×4 k-mesh): 7 s on 16 vCPUs (Intel Xeon).", "HSE06+SOC single point (3 atoms, 4×4×4 k-mesh): 15 s on 16 vCPUs (AMD EPYC).", "Together these used 8.0 vCPU-minutes."]}}